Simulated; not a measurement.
{"material": "amorphous Zr₅₀N₃₅Ta₁₀B₅", "nominal_atomic_percent": {"B": 5.0, "N": 35.0, "Ta": 10.0, "Zr": 50.0}, "how_its_cells_were_made": "The learned potential PET-MAD-S 1.6 cooled 6 melts of about 100 atoms (starting temperature 4400 to 4500 K) at 120 to 370 K/ps, with its pressure corrected to DFT's, to 45% of their starting temperature, and then to 300 K in a few ps. VASP, in r²SCAN at one k-point, without spin, then relaxed each glass's atoms and volume at 0 K. Springs keep nitrogen atoms from pairing while a cell is hot, so a real melt might lose that nitrogen as gas. So fast a quench leaves more disorder than a real glass has, and the composition may really crystallise or unmix.", "cell": "Number 3 of 6. One cell's values scatter about the glass's.", "atoms_in_the_cell": {"B": 5, "N": 35, "Ta": 10, "Zr": 50}, "structure": {"method": "A learned potential's quench, relaxed in r²SCAN by VASP.", "cubic_cell_side_angstrom": 11.517, "positions_angstrom": {"B": [[9.7, 8.14, 1.85], [7.21, 0.31, 2.46], [0.52, 7.96, 4.69], [2.02, 9.41, 8.57], [0.16, 9.13, 5.92]], "N": [[1.62, 10.61, 0.9], [8.6, 11.5, 8.2], [5.1, 8.05, 2.39], [6.11, 9.43, 8.57], [1.24, 1.16, 8.63], [1.47, 7.85, 0.16], [10.45, 6.38, 9.96], [2.33, 5.91, 7.03], [10.99, 4.75, 6.34], [4.67, 0.88, 7.18], [4.5, 8.04, 6.73], [10.9, 10.47, 10.39], [5.84, 5.21, 0.68], [4.32, 7.78, 10.92], [3.77, 3.78, 6.34], [7.36, 7.01, 10.27], [11.11, 2.28, 10.95], [5.54, 5.25, 8.02], [8.16, 6.2, 6.68], [6.75, 9.88, 0.1], [3.4, 2.52, 2.41], [2.02, 5.52, 9.9], [3.74, 10.5, 3.2], [9.06, 8.68, 8.2], [9.69, 2.49, 8.24], [6.16, 3.98, 3.09], [9.12, 5.65, 3.82], [6.18, 2.38, 10.9], [9.43, 11.38, 4.85], [8.67, 8.6, 5.09], [0.58, 4.37, 3.36], [11.13, 1.85, 3.4], [6.01, 6.93, 4.76], [10.11, 5.05, 0.86], [7.91, 3.27, 5.68]], "Ta": [[1.62, 2.28, 3.71], [2.32, 4.3, 2.14], [0.38, 0.09, 2.24], [1.06, 10.94, 7.28], [11.32, 0.65, 5.12], [8.41, 9.91, 1.42], [9.3, 0.92, 3.03], [9.14, 6.82, 0.12], [2.49, 7.77, 9.94], [6.89, 0.63, 0.26]], "Zr": [[5.12, 3.18, 1.23], [6.52, 11.34, 7.56], [3.04, 8.77, 1.28], [3.39, 4.6, 8.43], [5.58, 10.16, 2.08], [10.88, 6.26, 2.74], [5.8, 2.99, 6.99], [4.31, 3.42, 4.31], [10.58, 0.55, 8.93], [1.47, 2.87, 10.15], [11.37, 9.2, 0.53], [9.49, 10.07, 6.68], [1.54, 4.85, 5.36], [1.88, 10.3, 4.39], [2.82, 1.89, 6.78], [4.92, 9.95, 10.49], [4.63, 8.68, 4.52], [10.35, 9.44, 3.74], [7.01, 2.23, 3.93], [11.19, 8.75, 8.8], [0.54, 5.94, 11.41], [9.02, 4.26, 7.24], [2.13, 7.93, 6.66], [4.67, 0.29, 4.9], [8.78, 1.42, 6.38], [4.55, 5.93, 6.17], [11.16, 3.2, 1.52], [3.16, 0.51, 1.69], [8.0, 4.75, 1.83], [0.41, 5.66, 8.35], [7.48, 10.51, 4.46], [3.77, 5.55, 11.33], [6.37, 4.51, 10.05], [9.93, 3.95, 10.28], [7.28, 5.16, 4.87], [6.98, 8.13, 6.47], [8.7, 6.73, 8.72], [9.95, 0.6, 0.12], [10.08, 6.87, 5.69], [6.18, 7.44, 0.48], [10.2, 3.65, 4.46], [7.73, 7.67, 3.28], [8.09, 9.88, 9.75], [1.79, 11.05, 10.28], [0.09, 2.72, 7.28], [7.84, 1.87, 9.39], [5.01, 5.93, 2.84], [4.04, 10.08, 7.49], [5.4, 7.29, 8.92], [4.61, 1.57, 9.57]]}}, "density": {"method": "The volume that VASP's r²SCAN gave after the learned potential's quench.", "known_error": "Against 31 measured amorphous metals it was 3% high on average, and its root-mean-square error in a change was 9%.", "g_per_cm3": 7.52}, "resistivity": {"method": "Calculated by the Kubo–Greenwood formula, in r²SCAN without spin, by our plane-wave PAW DFT code, at 500 eV on a shifted 3×3×3 mesh. The formula's delta function is broadened to a half-width of 0.1 eV at 1/e of its height. The conductivity is averaged over the axes. The structure is VASP's relaxed one, with no thermal motion, so the temperature enters only by the Fermi function. Spin–orbit coupling, localisation beyond the cell, and a real sample's impurities, voids and surfaces are left out.", "known_error": "It narrowly missed our bar on 93 measured amorphous metals with under 40% of Mn, Fe and Co. It was about 10% low on average, and the root-mean-square error of the logarithm was 26% (32% among films), against 53% for one constant. By a split made afterwards, the 71 that are based on transition metals give 21% against 28%, with 83% of clearly different pairs in the right order, where our bar is 85%. All ten that measure over 300 µΩ cm came out at 0.4 to 0.7 of that. Only one of the 93 held nitrogen, and none was a boride or phosphide of an early transition metal.", "cautions": ["Some of these results are doubtful; see the notes after them."], "at_300_k_microohm_cm": 329.0, "at_other_broadenings_microohm_cm": {"0.05 eV": 337.0, "0.2 eV": 302.0, "0.4 eV": 260.0}, "notes_on_the_results": {"cautions": ["In this cell, Bragg reflections are stronger than in most of our glasses, and such partial order can lower the resistivity.", "In this cell, the program found no broadening at which the conductivity is level at 300 K.", "The ten checked alloys that were calculated at over 200 µΩ cm came out at 0.5 to 1.4 of their measured values, and mostly too low."]}}, "density_of_states": {"method": "Our sums over the same levels, in r²SCAN without spin, by our plane-wave PAW DFT code, each broadened by exp(−x²/s²) with s = 0.15 eV, and counting both spins.", "known_error": "It wasn't checked against measurements. A measured Sommerfeld coefficient is larger than the bare one, by the electrons' coupling to vibrations and spins.", "at_the_fermi_level_per_ev_and_atom": 0.42}, "run_times": ["r²SCAN ground state and Kubo–Greenwood sums in our DFT code (100 atoms): 180 s on 16 vCPUs (AMD EPYC)."]}